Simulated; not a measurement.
{"formula": "CsInTe2", "space_group": "C2/c", "property": "the gap and the moments in HISS, a hybrid with two range separations", "method": {"name": "a middle-range hybrid, starting from the crystal as relaxed in r²SCAN+rVV10", "program": "dft", "run_in": "HISS", "in_general": "HISS has exact exchange only at middle range (Lucero et al., 2012). Spin–orbit coupling and zero-point motion are left out. Allowing for those, in our tests it usually beat HSE06 in main-group semiconductors above 1.5 eV (tetrahedral ones mostly within 0.3), copper and silver halides, and wide-gap ionic crystals, though there it stays too narrow. Narrower gaps were too wide, and transition-metal oxides' by up to 3 eV. The DFT code gives the levels and the moments, and our own scripts find the band edges among them.", "caveats": ["Spin–orbit coupling, which is left out, may narrow this gap. In our tests on 257 tellurides, pooled over methods from PBE and r²SCAN to hybrids and G₀W₀, it took 0.2 eV off the gap in the median, and up to 0.6.", "The authors of HISS fitted its three parameters partly to the band gaps of a small set of solids, and this crystal may have been among them."]}, "notes": ["The DFT code calculated the crystal as relaxed in r²SCAN+rVV10, with no atom moved, in HISS, which has exact exchange only at middle range, on PBE: at most 36%, where two electrons are 0.8 Å apart, and none where they meet or are far apart."], "structure": {"cell": {"a": 12.387, "b": 12.387, "c": 18.161, "beta": 99.83}, "sites": [["Cs", "8f", 0.0354, 0.1874, 0.3966], ["Cs", "8f", 0.2158, 0.4368, 0.1125], ["In", "8f", 0.1028, 0.1871, 0.6647], ["In", "8f", 0.1463, 0.4368, 0.8334], ["Te", "4e", 0, 0.4209, 0.25], ["Te", "4e", 0, 0.9542, 0.25], ["Te", "8f", 0.0471, 0.3127, 0.9314], ["Te", "8f", 0.2042, 0.0606, 0.5679], ["Te", "8f", 0.2337, 0.188, 0.2513]], "relaxed_in": "r²SCAN+rVV10", "starting_structure": "a measured one from the Crystallography Open Database"}, "values": {"band_gap_by_HISS_in_eV": 2.6, "excess_of_the_least_direct_gap_over_the_band_gap_by_HISS_in_eV": 0.02}, "notes_on_the_results": {"notes": ["Band gap (HISS): 2.60 eV, indirect, from the zone-boundary point k = (0.5, 0.5, 0) to Γ. The least direct gap is 2.62 eV, at Γ. Spin–orbit coupling, which is left out, may narrow this gap. In our tests on 257 tellurides, pooled over methods from PBE and r²SCAN to hybrids and G₀W₀, it took 0.2 eV off the gap in the median, and up to 0.6. r²SCAN+rVV10's own gap is 1.91 eV, and direct. Here k is in the reciprocal axes of the conventional cell."]}, "run_times": {"this_calculation": ["HISS single point with band energies (32 atoms, 4 k-points, bands at 3 k-points): 11 min on 32 vCPUs (Intel Xeon)."]}}